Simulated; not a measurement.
{"series": "Ions by the loss of X from Ru(O)X, in the gas", "what_changes": "the ligand X", "about": "These values are gathered from the members' own records, and the series may have further members that aren't given here. A pair of members is compared in the methods that have both. The methods disagree on it if two put it in opposite orders, each by more than any stated margin, and it's otherwise too close to tell if one is within that margin. Signs are counted likewise. A percentage is null where the mean size is within the margin. Agreement between methods doesn't show that they're right.", "quantities": [{"quantity": "the threshold at 0 K of dissociative attachment, with the electron on what is lost, in eV", "methods_and_checks": ["A threshold is the least energy that an electron has to bring for the parts at rest, with no barrier or resonance calculated, and a negative one means that the step gives out energy. Single points in PySCF, in a triple-zeta basis with diffuse functions (quadruple zeta for CCSD(T)), on ωB97X-D3(BJ) structures, with a shared spin–orbit shift and, unless the value is vertical, zero-point energy. A member may never have been made. Each ion has the lowest form that any start reached. Other isomers weren't searched for, and may lie lower. Thresholds of attachment aren't checked against measurements."], "members": [{"member": "e⁻ + Ru(O)H → RuO + H⁻ (X = H)", "ωB97M-V": 2.02, "PBE0-D3(BJ)": 2.1, "r²SCAN-D4": 2.13, "B2GP-PLYP-D3(BJ)": 2.17, "CCSD(T)": 2.05}, {"member": "e⁻ + RuOF → RuO + F⁻ (X = F)", "note": "The methods disagree on the spin of RuOF: the quartet is lower in r²SCAN-D4, by up to 0.03 eV. The relaxed RuOF is taken as the doublet in every method. In the reference determinant of B2GP-PLYP-D3(BJ), RuOF is a mixture of spins (⟨S²⟩ is 0.97, against 0.75 for a pure doublet), which makes B2GP-PLYP-D3(BJ) less sure.", "ωB97M-V": 1.46, "PBE0-D3(BJ)": 1.19, "r²SCAN-D4": 1.21, "B2GP-PLYP-D3(BJ)": 1.31, "CCSD(T)": 1.5}, {"member": "e⁻ + RuOCl → RuO + Cl⁻ (X = Cl)", "note": "The methods disagree on the spin of RuOCl: the doublet is lower in ωB97M-V, by up to 0.06 eV. The relaxed RuOCl is taken as the quartet in every method.", "r²SCAN-D4": 0.15, "B2GP-PLYP-D3(BJ)": 0.08}, {"member": "e⁻ + RuOBr → RuO + Br⁻ (X = Br)", "note": "The methods disagree on the spin of RuOBr: the doublet is lower in ωB97M-V, by up to 0.02 eV. The relaxed RuOBr is taken as the quartet in every method.", "ωB97M-V": -0.18, "PBE0-D3(BJ)": -0.16, "r²SCAN-D4": -0.11, "B2GP-PLYP-D3(BJ)": -0.13, "CCSD(T)": -0.17}, {"member": "e⁻ + RuOI → RuO + I⁻ (X = I)", "note": "The doublet of RuOI lies too close to its quartet to be sure of its spin.", "ωB97M-V": -0.47, "PBE0-D3(BJ)": -0.42, "r²SCAN-D4": -0.38, "B2GP-PLYP-D3(BJ)": -0.34, "CCSD(T)": -0.43}, {"member": "e⁻ + RuO(OH) → RuO + OH⁻ (X = OH, hydroxo)", "note": "The methods disagree on the spin of RuO(OH): the quartet is lower in r²SCAN-D4, by up to 0.03 eV. The relaxed RuO(OH) is taken as the doublet in every method.", "ωB97M-V": 2.16, "PBE0-D3(BJ)": 1.97, "r²SCAN-D4": 1.93, "B2GP-PLYP-D3(BJ)": 2.11, "CCSD(T)": 2.19}]}, {"quantity": "the threshold at 0 K of dissociative ionisation, in eV", "methods_and_checks": ["A threshold is the least energy that an electron has to bring for the parts at rest, with no barrier or resonance calculated, and a negative one means that the step gives out energy. Single points in PySCF, in a triple-zeta basis with diffuse functions (quadruple zeta for CCSD(T)), on ωB97X-D3(BJ) structures, with a shared spin–orbit shift and, unless the value is vertical, zero-point energy. A member may never have been made. Each ion has the lowest form that any start reached. Other isomers weren't searched for, and may lie lower. The check that follows covers only the members that are marked as within it. On 16 measured thresholds of dissociative ionisation (of halomethanes, three hydrides and three carbonyls), ωB97M-V is off by a mean of 0.25 eV (2.1%), which passes the limit of 3% that was set beforehand, as do its trends."], "members": [{"member": "e⁻ + Ru(O)H → RuO⁺ + H + 2 e⁻ (X = H)", "note": "The methods disagree on the spin of RuO⁺: the quartet is lower in PBE0-D3(BJ) and r²SCAN-D4, by up to 0.39 eV. The relaxed RuO⁺ is taken as the doublet in every method. In the reference determinant of CCSD(T), RuO⁺ is a mixture of spins (⟨S²⟩ is 1.04, against 0.75 for a pure doublet), which makes CCSD(T) less sure.", "ωB97M-V": 11.12, "PBE0-D3(BJ)": 11.48, "r²SCAN-D4": 11.95, "B2GP-PLYP-D3(BJ)": 11.12, "CCSD(T)": 11.3}, {"member": "e⁻ + RuOF → RuO⁺ + F + 2 e⁻ (X = F)", "note": "The methods disagree on the spin of RuOF: the quartet is lower in r²SCAN-D4, by up to 0.03 eV. The relaxed RuOF is taken as the doublet in every method. The methods disagree on the spin of RuO⁺: the quartet is lower in PBE0-D3(BJ) and r²SCAN-D4, by up to 0.39 eV. The relaxed RuO⁺ is taken as the doublet in every method. Its own record has more doubts.", "ωB97M-V": 13.13, "PBE0-D3(BJ)": 13.22, "r²SCAN-D4": 13.64, "B2GP-PLYP-D3(BJ)": 13.1, "CCSD(T)": 13.37}, {"member": "e⁻ + RuOCl → RuO⁺ + Cl + 2 e⁻ (X = Cl)", "note": "The methods disagree on the spin of RuOCl: the doublet is lower in ωB97M-V, by up to 0.06 eV. The relaxed RuOCl is taken as the quartet in every method. The methods disagree on the spin of RuO⁺: the quartet is lower in PBE0-D3(BJ) and r²SCAN-D4, by up to 0.39 eV. The relaxed RuO⁺ is taken as the doublet in every method. Its own record has more doubts.", "ωB97M-V": 11.99, "PBE0-D3(BJ)": 12.41, "r²SCAN-D4": 12.86, "B2GP-PLYP-D3(BJ)": 12.03, "CCSD(T)": 12.14}, {"member": "e⁻ + RuOBr → RuO⁺ + Br + 2 e⁻ (X = Br)", "note": "The methods disagree on the spin of RuOBr: the doublet is lower in ωB97M-V, by up to 0.02 eV. The relaxed RuOBr is taken as the quartet in every method. The methods disagree on the spin of RuO⁺: the quartet is lower in PBE0-D3(BJ) and r²SCAN-D4, by up to 0.39 eV. The relaxed RuO⁺ is taken as the doublet in every method. Its own record has more doubts.", "ωB97M-V": 11.38, "PBE0-D3(BJ)": 11.91, "r²SCAN-D4": 12.36, "B2GP-PLYP-D3(BJ)": 11.54, "CCSD(T)": 11.62}, {"member": "e⁻ + RuOI → RuO⁺ + I + 2 e⁻ (X = I)", "note": "The methods disagree on the spin of RuO⁺: the quartet is lower in PBE0-D3(BJ) and r²SCAN-D4, by up to 0.39 eV. The relaxed RuO⁺ is taken as the doublet in every method. The spin–orbit shift, which is only rough for a transition metal's ions, is 0.35 eV for this value. Its own record has more doubts.", "ωB97M-V": 10.79, "PBE0-D3(BJ)": 11.36, "r²SCAN-D4": 11.76, "B2GP-PLYP-D3(BJ)": 11.02, "CCSD(T)": 11.04}, {"member": "e⁻ + RuO(OH) → RuO⁺ + OH + 2 e⁻ (X = OH, hydroxo)", "note": "The methods disagree on the spin of RuO(OH): the quartet is lower in r²SCAN-D4, by up to 0.03 eV. The relaxed RuO(OH) is taken as the doublet in every method. The methods disagree on the spin of RuO⁺: the quartet is lower in PBE0-D3(BJ) and r²SCAN-D4, by up to 0.39 eV. The relaxed RuO⁺ is taken as the doublet in every method. Its own record has more doubts.", "ωB97M-V": 12.2, "PBE0-D3(BJ)": 12.35, "r²SCAN-D4": 12.68, "B2GP-PLYP-D3(BJ)": 12.28, "CCSD(T)": 12.49}], "agreement": {"margin": 0.05, "all methods": {"on_each_member's_sign": {"agree": 6, "disagree": 0}, "on_each_pair's_order": {"agree": 14, "disagree": 1}}, "PBE0-D3(BJ) against ωB97M-V": {"on_each_member's_sign": {"agree": 6, "disagree": 0}, "on_each_pair's_order": {"agree": 14, "disagree": 1}, "mean_difference": 0.353, "mean_absolute_difference_as_percent_of_the_mean_size": 3.0, "mean_absolute_difference_in_changes_between_members_as_percent_of_their_mean_size": 23.2}, "r²SCAN-D4 against ωB97M-V": {"on_each_member's_sign": {"agree": 6, "disagree": 0}, "on_each_pair's_order": {"agree": 14, "disagree": 1}, "mean_difference": 0.773, "mean_absolute_difference_as_percent_of_the_mean_size": 6.6, "mean_absolute_difference_in_changes_between_members_as_percent_of_their_mean_size": 25.2}, "B2GP-PLYP-D3(BJ) against ωB97M-V": {"on_each_member's_sign": {"agree": 6, "disagree": 0}, "on_each_pair's_order": {"agree": 15, "disagree": 0}, "mean_difference": 0.08, "mean_absolute_difference_as_percent_of_the_mean_size": 0.8, "mean_absolute_difference_in_changes_between_members_as_percent_of_their_mean_size": 11.7}, "CCSD(T) against ωB97M-V": {"on_each_member's_sign": {"agree": 6, "disagree": 0}, "on_each_pair's_order": {"agree": 15, "disagree": 0}, "mean_difference": 0.225, "mean_absolute_difference_as_percent_of_the_mean_size": 1.9, "mean_absolute_difference_in_changes_between_members_as_percent_of_their_mean_size": 5.9}}}, {"quantity": "the threshold at 0 K of dissociative attachment, with the electron on what remains, in eV", "methods_and_checks": ["A threshold is the least energy that an electron has to bring for the parts at rest, with no barrier or resonance calculated, and a negative one means that the step gives out energy. Single points in PySCF, in a triple-zeta basis with diffuse functions (quadruple zeta for CCSD(T)), on ωB97X-D3(BJ) structures, with a shared spin–orbit shift and, unless the value is vertical, zero-point energy. A member may never have been made. Each ion has the lowest form that any start reached. Other isomers weren't searched for, and may lie lower. Thresholds of attachment aren't checked against measurements."], "members": [{"member": "e⁻ + Ru(O)H → RuO⁻ + H (X = H)", "note": "In the reference determinant of B2GP-PLYP-D3(BJ), RuO⁻ is a mixture of spins (⟨S²⟩ is 4.10, against 3.75 for a pure quartet), which makes B2GP-PLYP-D3(BJ) less sure.", "ωB97M-V": 1.47, "PBE0-D3(BJ)": 1.5, "r²SCAN-D4": 1.55, "B2GP-PLYP-D3(BJ)": 1.51, "CCSD(T)": 1.33}, {"member": "e⁻ + RuOF → RuO⁻ + F (X = F)", "note": "The methods disagree on the spin of RuOF: the quartet is lower in r²SCAN-D4, by up to 0.03 eV. The relaxed RuOF is taken as the doublet in every method. In the reference determinant of B2GP-PLYP-D3(BJ), RuOF is a mixture of spins (⟨S²⟩ is 0.97, against 0.75 for a pure doublet), which makes B2GP-PLYP-D3(BJ) less sure. Its own record has more doubts.", "ωB97M-V": 3.48, "PBE0-D3(BJ)": 3.23, "r²SCAN-D4": 3.23, "B2GP-PLYP-D3(BJ)": 3.49, "CCSD(T)": 3.39}, {"member": "e⁻ + RuOCl → RuO⁻ + Cl (X = Cl)", "note": "The methods disagree on the spin of RuOCl: the doublet is lower in ωB97M-V, by up to 0.06 eV. The relaxed RuOCl is taken as the quartet in every method. In the reference determinant of B2GP-PLYP-D3(BJ), RuO⁻ is a mixture of spins (⟨S²⟩ is 4.10, against 3.75 for a pure quartet), which makes B2GP-PLYP-D3(BJ) less sure.", "ωB97M-V": 2.34, "PBE0-D3(BJ)": 2.43, "r²SCAN-D4": 2.46, "B2GP-PLYP-D3(BJ)": 2.41, "CCSD(T)": 2.16}, {"member": "e⁻ + RuOBr → RuO⁻ + Br (X = Br)", "note": "The methods disagree on the spin of RuOBr: the doublet is lower in ωB97M-V, by up to 0.02 eV. The relaxed RuOBr is taken as the quartet in every method. In the reference determinant of B2GP-PLYP-D3(BJ), RuO⁻ is a mixture of spins (⟨S²⟩ is 4.10, against 3.75 for a pure quartet), which makes B2GP-PLYP-D3(BJ) less sure.", "ωB97M-V": 1.74, "PBE0-D3(BJ)": 1.92, "r²SCAN-D4": 1.95, "B2GP-PLYP-D3(BJ)": 1.93, "CCSD(T)": 1.64}, {"member": "e⁻ + RuOI → RuO⁻ + I (X = I)", "note": "The doublet of RuOI lies too close to its quartet to be sure of its spin. In the reference determinant of B2GP-PLYP-D3(BJ), RuO⁻ is a mixture of spins (⟨S²⟩ is 4.10, against 3.75 for a pure quartet), which makes B2GP-PLYP-D3(BJ) less sure.", "ωB97M-V": 1.14, "PBE0-D3(BJ)": 1.37, "r²SCAN-D4": 1.36, "B2GP-PLYP-D3(BJ)": 1.4, "CCSD(T)": 1.06}, {"member": "e⁻ + RuO(OH) → RuO⁻ + OH (X = OH, hydroxo)", "note": "The methods disagree on the spin of RuO(OH): the quartet is lower in r²SCAN-D4, by up to 0.03 eV. The relaxed RuO(OH) is taken as the doublet in every method. In the reference determinant of B2GP-PLYP-D3(BJ), RuO⁻ is a mixture of spins (⟨S²⟩ is 4.10, against 3.75 for a pure quartet), which makes B2GP-PLYP-D3(BJ) less sure.", "ωB97M-V": 2.55, "PBE0-D3(BJ)": 2.36, "r²SCAN-D4": 2.28, "B2GP-PLYP-D3(BJ)": 2.67, "CCSD(T)": 2.52}], "agreement": {"margin": 0.05, "all methods": {"on_each_member's_sign": {"agree": 6, "disagree": 0}, "on_each_pair's_order": {"agree": 14, "disagree": 1}}, "PBE0-D3(BJ) against ωB97M-V": {"on_each_member's_sign": {"agree": 6, "disagree": 0}, "on_each_pair's_order": {"agree": 14, "disagree": 1}, "mean_difference": 0.015, "mean_absolute_difference_as_percent_of_the_mean_size": 7.6, "mean_absolute_difference_in_changes_between_members_as_percent_of_their_mean_size": 23.0}, "r²SCAN-D4 against ωB97M-V": {"on_each_member's_sign": {"agree": 6, "disagree": 0}, "on_each_pair's_order": {"agree": 14, "disagree": 1}, "mean_difference": 0.0183, "mean_absolute_difference_as_percent_of_the_mean_size": 9.0, "mean_absolute_difference_in_changes_between_members_as_percent_of_their_mean_size": 24.9}, "B2GP-PLYP-D3(BJ) against ωB97M-V": {"on_each_member's_sign": {"agree": 6, "disagree": 0}, "on_each_pair's_order": {"agree": 15, "disagree": 0}, "mean_difference": 0.115, "mean_absolute_difference_as_percent_of_the_mean_size": 5.4, "mean_absolute_difference_in_changes_between_members_as_percent_of_their_mean_size": 11.3}, "CCSD(T) against ωB97M-V": {"on_each_member's_sign": {"agree": 6, "disagree": 0}, "on_each_pair's_order": {"agree": 15, "disagree": 0}, "mean_difference": -0.103, "mean_absolute_difference_as_percent_of_the_mean_size": 4.9, "mean_absolute_difference_in_changes_between_members_as_percent_of_their_mean_size": 6.0}}}]}